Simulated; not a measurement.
{"formula": "MnCuAl", "space_group": "P4/nmm", "property": "electric field gradients and quadrupole couplings", "method": {"name": "r²SCAN", "program": "dft", "known_error": "In our tests on 74 crystals, none a known magnet or with a U, 83 quadrupole couplings lay typically 10% from the measured ones, but small ones can be far off, and in four salts with nearly degenerate d orbitals Fe's Mössbauer splittings were mostly 1.6 to 3 times too large."}, "notes": ["The gradients are for atoms at rest. Vzz is the tensor's principal value of largest size. A coupling is the size of eQVzz/h, for the isotope's tabulated quadrupole moment Q (Stone, IAEA, INDC(NDS)-0833, 2021).", "The gradients are those of the magnetic state, whose order, uneven filling of the orbitals or slight distortion can give a site a gradient or an asymmetry that the structure's symmetry forbids. Where it makes a site's atoms differ, the largest is given. An NQR line leaves out the hyperfine field of that order, which would split it.", "The remaining notes are on the crystal's structure and ground state.", "r²SCAN can give a metal moments that are too large, or that the real one lacks, and can choose the wrong order.", "r²SCAN's large moments on Mn made several metals' volumes over 5% too large in our tests."], "caution": "Some of these results are doubtful; see the notes after them.", "values": {"sites": {"Mn": {"Vzz_1e21_V_per_m2": 1.35, "asymmetry": 0.0, "isotope": "55Mn", "quadrupole_coupling_size_MHz": 10.8, "highest_NQR_line_MHz": 3.24}, "Cu": {"Vzz_1e21_V_per_m2": 0.34, "asymmetry": 0.0, "Vzz_axis": "along c", "isotope": "63Cu", "quadrupole_coupling_size_MHz": 1.83, "highest_NQR_line_MHz": 0.914}, "Al": {"Vzz_1e21_V_per_m2": -0.35, "asymmetry": 0.0, "isotope": "27Al", "quadrupole_coupling_size_MHz": 1.25, "highest_NQR_line_MHz": 0.374}}}, "structure": {"origin_choice": 2, "cell": {"a": 2.927, "c": 9.182}, "sites": [["Mn", "2c", 0.25, 0.25, 0.0846], ["Cu", "2c", 0.25, 0.25, 0.4246], ["Al", "2c", 0.25, 0.25, 0.735]], "relaxed_in": "r²SCAN", "starting_structure": "a calculated one from the Alexandria database"}, "ground_state": {"method": "r²SCAN", "program": "dft", "energy_above_hull_meV_per_atom": 68, "magnetic_order": "antiferromagnetic"}, "notes_on_the_results": {"notes": ["At Cu, a coarser mesh of k-points changes the gradient by 6%.", "By Löwdin's projections, Cu's d orbitals hold 9.75 electrons, and dxy + dx²−y² − (dxz + dyz)/2 − dz² is +0.01, with z along the axis of Vzz. These counts move charge from anions to cations, so they compare only between sites with like neighbours, and to about 0.03 electron. A positive imbalance makes Vzz more positive, but uneven p orbitals, which aren't counted, often outweigh it.", "At Mn and Al, a coarser mesh of k-points may change the gradient by up to a quarter, or by 0.04 × 10²¹ V/m² where it is small."]}, "run_times": {"this_property": ["r²SCAN single point with electric field gradients, 2 runs (12 atoms, spin-polarised): 27 s (576 k-points) and 55 s (1,350 k-points) on 16 vCPUs (AMD EPYC).", "r²SCAN single point (12 atoms, 648 k-points, spin-polarised): 42 s on 16 vCPUs (AMD EPYC).", "Together these used 33 vCPU-minutes."]}}